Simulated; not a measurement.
{"formula": "Y7Rh2Te2", "space_group": "Imm2", "property": "electric field gradients and quadrupole couplings", "method": {"name": "r²SCAN", "program": "dft", "known_error": "In our tests on 74 crystals, 83 quadrupole couplings of various elements lay typically 10% from the measured ones, and within 25% four times in five, though small ones can be far off."}, "notes": ["The gradients are for atoms at rest. Vzz is the tensor's principal value of largest size. A site's number counts its element's sites in the structure's order.", "Spin–orbit coupling is left out, which can move the gradients at and beside Te. In our tests it moved some heavy elements' by next to nothing, and Bi's in Bi₂Se₃ by over half."], "caution": "Some of these results are doubtful; see the notes after them.", "values": {"sites": {"Y1": {"Vzz_1e21_V_per_m2": 4.46, "asymmetry": 0.64}, "Y2": {"Vzz_1e21_V_per_m2": 5.36, "asymmetry": 0.49}, "Y3": {"Vzz_1e21_V_per_m2": 4.07, "asymmetry": 0.09}, "Y4": {"Vzz_1e21_V_per_m2": 1.49, "asymmetry": 0.88}, "Rh": {"Vzz_1e21_V_per_m2": 11.7, "asymmetry": 0.4, "Vzz_axis": "along a"}, "Te1": {"Vzz_1e21_V_per_m2": -10.1, "asymmetry": 0.02}, "Te2": {"Vzz_1e21_V_per_m2": -3.84, "asymmetry": 0.74}}}, "structure": {"cell": {"a": 3.945, "b": 15.775, "c": 9.565}, "sites": [["Y", "2a", 0, 0, 0], ["Y", "4d", 0, 0.1301, 0.4132], ["Y", "4d", 0, 0.3156, 0.6216], ["Y", "4d", 0, 0.3544, 0.2656], ["Rh", "4d", 0, 0.2395, 0.927], ["Te", "2a", 0, 0, 0.6612], ["Te", "2b", 0, 0.5, 0.7602]], "relaxed_in": "r²SCAN", "starting_structure": "a calculated one, made by putting other elements into a structure from the Materials Project or the Crystallography Open Database and relaxing it with the learned potential PET-OMat"}, "ground_state": {"method": "r²SCAN", "program": "dft", "energy_above_hull_meV_per_atom": 0, "magnetic_order": "none"}, "notes_on_the_results": {"notes": ["By Löwdin's projections, Rh's d orbitals hold 8.43 electrons, and dxy + dx²−y² − (dxz + dyz)/2 − dz² is +0.01, with z along the axis of Vzz. These counts move charge from anions to cations, so they compare only between sites with like neighbours, and to about 0.03 electron. A positive imbalance makes Vzz more positive, but uneven p orbitals, which aren't counted, often outweigh it.", "At Y1, Y2, Y3, Y4, Te1 and Te2, a coarser mesh of k-points may change the gradient by up to a quarter, or by 0.04 × 10²¹ V/m² where it is small.", "Where the asymmetry is near 1, Vzz's sign and axis say little."]}, "run_times": {"this_property": ["r²SCAN single point with electric field gradients, 2 runs (11 atoms): 10 s (320 k-points) and 29 s (640 k-points) on 16 vCPUs (AMD EPYC).", "r²SCAN single point (11 atoms, 320 k-points): 18 s on 16 vCPUs (AMD EPYC).", "Together these used 15 vCPU-minutes."]}}